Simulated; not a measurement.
{"formula": "C13H11ClCuN3", "space_group": "Cmc2_1", "property": "point defect", "of": {"defect": "N vacancy", "site": ["N", "8b", 0.1537, 0.2384, 0.5751]}, "method": {"name": "r²SCAN+rVV10 supercell at one k-point, searched from several starting structures in PBEsol, corrected for its size, and set against HSE06's band edges", "program": "VASP 6.6.1, with our DFT code for the band edges and the permittivity, and pydefect 0.10.1 for the correction", "known_error": "Seven anion vacancies' levels were 0.6 eV from measured ones on average; formation energies were 0.5 eV off for Schottky and Frenkel pairs, nearly all in halides, and a like calculation of neutral oxygen vacancies was 0.8 eV off."}, "notes": ["Charges from +3 to −1 were calculated, in a supercell of 116 atoms whose images lie 11.5 Å apart. There, at one mean-value k-point, away from Γ, VASP relaxed 15 defect structures with PBEsol, and then, with r²SCAN+rVV10, the best at each charge that the defect held. A relaxation stops, often at its first step in the second functional, once it is predicted to gain under 4 meV more in the first or 8 meV in the second, and that gain is counted. One that runs out of steps may have up to 50 meV left. The size correction (after Kumagai and Oba) uses a static permittivity of 3.7 to 7.7 by axis. Of two sites it is on the one that is lowest at a charge of +1, by 0.99 eV in PBEsol. Its other charges were started only there, and on another site its levels may differ.", "Only the nearest neighbours are listed, so longer bonds may be left out.", "The remaining notes are on the crystal's structure and ground state.", "r²SCAN binds monovalent Cu in halides too weakly against divalent Cu and the metal, by 0.3 to 0.5 eV for each Cu atom in our tests against measurement. So it makes the real CuCl, CuBr and CuI unstable, and halides with less Cu too stable.", "r²SCAN+rVV10 puts Cu's and Ag's filled d levels too high, so such a compound's gap is typically 0.6 to 1.1 eV too narrow, and can close."], "caution": "Some of these results are doubtful; see the notes after them.", "values": {"stable_charges": null, "transition_levels": null, "formation_energy_with_fermi_level_at_valence_band_top_eV": null, "formation_energy_with_fermi_level_in_mid_gap_eV": null}, "structure": {"cell": {"a": 13.833, "b": 11.519, "c": 7.121}, "sites": [["Cu", "4a", 0, 0.1105, 0.0022], ["C", "4a", 0, 0.4906, 0.2332], ["C", "8b", 0.0852, 0.3202, 0.1176], ["C", "8b", 0.0874, 0.4351, 0.196], ["C", "8b", 0.1724, 0.263, 0.0785], ["C", "8b", 0.1789, 0.4867, 0.2321], ["C", "8b", 0.2371, 0.0699, 0.6915], ["C", "8b", 0.2392, 0.1837, 0.6115], ["N", "4a", 0, 0.2661, 0.0797], ["N", "8b", 0.1537, 0.2384, 0.5751], ["H", "4a", 0, 0.4219, 0.7903], ["H", "8b", 0.0964, 0.1861, 0.5489], ["H", "8b", 0.157, 0.3093, 0.4917], ["H", "8b", 0.1699, 0.1766, 0.0172], ["H", "8b", 0.1676, 0.0297, 0.7197], ["H", "8b", 0.1805, 0.4268, 0.7925], ["Cl", "4a", 0, 0.054, 0.3749]], "relaxed_in": "r²SCAN+rVV10", "starting_structure": "a measured one from the Crystallography Open Database"}, "ground_state": {"method": "r²SCAN+rVV10", "program": "our DFT code", "energy_above_hull_meV_per_atom": 166, "magnetic_order": "none"}, "notes_on_the_results": {"notes": ["The band edges are HSE06's, by our DFT code, 2.5 eV apart. Aligned by the mean electrostatic potential, HSE06's valence-band top lies 0.72 eV below r²SCAN+rVV10's, and its conduction-band bottom 0.25 eV above r²SCAN+rVV10's, whose gap is 1.51 eV with the supercell's settings. Unless it is said below, a deep level stays put while those edges move, so its depth changes by that edge's shift.", "The defect's levels aren't settled, since at a charge of +1 a run didn't finish or didn't settle.", "The study goes on without counting those runs of the defect, so none of the numbers below is settled. As the Fermi level rises through the gap, the defect's charge goes from +1 to 0. (+1/0) lies 0.21 eV above the valence-band top and 2.26 eV below the conduction-band bottom.", "At a charge of +1, one H atom nearby moves 1.4 Å, into the empty site, and then has 1 C at 1.09 Å, while one other H atom moves 1.2 Å away from the site, and 4 atoms have between them formed 1 C–H bond of 1.09 Å and 1 Cl–H bond of 1.31 Å. At a charge of 0, with one unpaired electron and 40% of the atoms' spin on one C and one N, one H atom nearby moves 1.7 Å, into the empty site, and then has 1 C at 1.11 Å, while one other H atom moves 1.4 Å, and 3 atoms have between them formed 2 C–H bonds of 1.11 Å.", "Formation energy, not settled: 1.19 eV with the Fermi level in mid-gap (0.98 eV at the valence-band top and 1.19 eV at the conduction-band bottom), with a chemical potential, counted from the element at 0 K, of −0.49 eV for N, in equilibrium with elemental C, solid CH₄ from the Materials Project and solid NH₃ from the Materials Project. By these energies the crystal can't form from Cl₂, H₂ and N₂ at 1000 K and 1 bar (−1.20 eV for Cl, −0.71 eV for H and −1.03 eV for N), so, of the growths that its competing phases allow, the one that needs the least of those gases is taken, whether or not it is the best. These energies put the crystal 166 meV per atom above its competing phases of other formulas, so it is taken as level with them, which narrows the chemical potentials' range or fixes them.", "At a charge of +1 the defect can capture an electron from the conduction-band bottom, which frees 2.26 eV. Its luminescence isn't settled, since with the atoms held the charge of 0 didn't stay on the defect, so these numbers are only for information. The atoms then move, by 5.6 amu^½ Å in mass-weighted distance, and give 1.70 eV to phonons, so the emission peaks at 0.56 eV. Of that relaxation, 0.08 eV is the correction for the cell's size, mostly for the ions' polarisation beyond it. The motion and its forces are only those within the cell. By the forces that set off that motion, the phonons' mean energy is 34 meV, and so the Huang–Rhys factor is 49. That makes the band 0.57 eV wide at half its height in the cold, and 0.75 eV at 300 K. The two states' parabolas cross 0.05 eV up, which is the classical barrier to capture without light. Any error in HSE06's gap passes into these energies.", "At a charge of +1 at least one starting structure didn't settle, or rearranged the whole cell, and is left out. (+1/0) lies inside r²SCAN+rVV10's own valence band, and is in the gap only if it really stays put while that edge moves to HSE06's.", "The remaining notes are on the crystal's structure and ground state.", "Its volume ends 5% smaller than in the measured structure from which it began. The calculation leaves out thermal and zero-point expansion."]}, "run_times": {"this_property": ["Our DFT code, r²SCAN single point (58 atoms, 16 k-points): 22 s on 4 vCPUs (AMD EPYC).", "Our DFT code, r²SCAN single point (58 atoms, 64 k-points): 21 s on 16 vCPUs (AMD EPYC).", "Our DFT code, r²SCAN single point with band energies, 2 runs (58 atoms, 16 k-points): 21 s (bands at 23 k-points) and 37 s (bands at 47 k-points) on 16 vCPUs (AMD EPYC).", "Our DFT code, HSE06 single point with band energies (58 atoms, 36 k-points, bands at 3 k-points): 4.4 min on 32 vCPUs (Intel Xeon).", "Our DFT code, r²SCAN single point with band energies (58 atoms, 36 k-points, bands at 4 k-points): 17 s on 16 vCPUs (Intel Xeon).", "Our DFT code, r²SCAN DFPT Γ-point phonons, permittivity and Born charges with their ground state (58 atoms, 32 k-points, further k-points of its own for the field's response): 3.2 min on 16 vCPUs (Intel Xeon).", "pydefect, finite-size charge corrections, 17 runs: 2 to 3 s each on 4 vCPUs, summing to 36 s.", "Its runs, timed or not, include those on the perfect crystal, and any on an element, but not those behind its hull of competing phases."]}}